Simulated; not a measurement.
{"formula": "Ag2ZrSe2S", "space_group": "C2/m", "property": "Bader charges", "method": {"name": "r²SCAN, with Bader's analysis of the density", "program": "our DFT code", "known_error": "In our tests on over 100 crystals, our DFT code's and VASP's mean charges of an element differed by 0.01 e in the median, and by about 0.3 e at most, in perchlorates, where our DFT code's match a calculation with all the electrons."}, "notes": ["Sites are numbered by element in the order of the structure's list, and are given only where an element's atoms differ by 0.05 e or more.", "A Bader charge is not an oxidation state: in a salt it's usually smaller, and in an alloy it also counts how the atoms share the space.", "Our own script averages the atoms' charges, and gives any maximum of the density on a bond between two like atoms of a non-metal or metalloid to those atoms.", "The remaining notes are on the crystal's structure and ground state.", "r²SCAN puts Cu's and Ag's filled d levels too high, so such a compound's gap is typically 0.6 to 1.1 eV too narrow, and can close."], "structure": {"cell": {"a": 19.785, "b": 3.919, "c": 7.277, "beta": 89.63}, "sites": [["Ag", "4i", 0.0234, 0, 0.1815], ["Ag", "4i", 0.3015, 0, 0.5088], ["Zr", "4i", 0.3517, 0, 0.9334], ["Se", "4i", 0.2394, 0, 0.1969], ["Se", "4i", 0.4224, 0, 0.6347], ["S", "4i", 0.1034, 0, 0.879]], "relaxed_in": "r²SCAN", "starting_structure": "a calculated one from the Open Quantum Materials Database"}, "values": {"mean_charges_e": {"Ag": 0.32, "Zr": 2.05, "Se": -0.83, "S": -1.02}, "charges_of_unlike_sites_e": {"Se1": -0.95, "Se2": -0.72}, "mean_basin_volumes_Å3": {"Ag": 21.1, "Zr": 13.5, "Se": 28.5, "S": 28.3}}, "ground_state": {"method": "r²SCAN", "program": "our DFT code", "energy_above_hull_meV_per_atom": 61, "magnetic_order": "none"}, "run_times": {"this_property": ["Our DFT code, r²SCAN single point with Bader charges (12 atoms, 144 k-points): 40 s on 4 vCPUs (AMD EPYC)."]}}